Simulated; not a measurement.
{"formula": "MnPd4Pt", "space_group": "P2/m", "property": "altermagnetism and spin splitting", "method": {"name": "r²SCAN", "program": "dft", "known_error": "Its classing of a given order agreed with a second analysis for all 137 antiferromagnets in our tests, so it is as sure as the calculated order and structure."}, "notes": ["The values leave out spin–orbit coupling.", "The remaining notes are on the crystal's structure and ground state.", "r²SCAN can give a metal moments that are too large, or that the real one lacks, and can choose the wrong order."], "values": {"is_altermagnet": false, "largest_spin_moment_within_a_sphere_μB": 4.13}, "structure": {"cell": {"a": 4.766, "b": 2.792, "c": 6.724, "beta": 90.09}, "sites": [["Mn", "1a", 0, 0, 0], ["Pd", "2m", 0.3321, 0, 0.671], ["Pd", "2n", 0.1651, 0.5, 0.3304], ["Pt", "1e", 0.5, 0.5, 0]], "relaxed_in": "r²SCAN", "starting_structure": "a calculated one from the Alexandria database"}, "ground_state": {"method": "r²SCAN", "program": "dft", "energy_above_hull_meV_per_atom": 28, "magnetic_order": "antiferromagnetic"}, "notes_on_the_results": {"notes": ["In the calculated order, spins are opposed in all of the Mn–Mn pairs at 2.79 Å. The real crystal's pattern can be another.", "It isn't an altermagnet, since a translation takes one spin's atoms to the other's, which makes the two spins' bands the same at every k-point. None of the orders that were searched is one.", "The remaining notes are on the crystal's structure and ground state.", "The crystal lies 28 meV per atom above another structure of this formula, one built by analogy with a form of MgPd₄Pt, in space group Cmmm."]}}